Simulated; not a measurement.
{"formula": "Zr2SnC", "space_group": "P6_3/mmc", "property": "the elastic constants, and the bulk, shear and Young's moduli, in a hybrid", "method": {"name": "small strains in a hybrid, starting from the crystal as relaxed in HSEsol", "program": "dft", "run_in": "HSEsol", "as_run": ["The DFT code strained the relaxed crystal in HSEsol. Its stresses are corrected for a coarse k-mesh by runs of r²SCAN. r²SCAN has next to no gap there, so a second coarse mesh checks that correction."], "in_general": "The crystal is strained slightly along each independent direction, in the hybrid that relaxed it and its own magnetic order. Each cell's atoms are relaxed on a coarse k-mesh, and r²SCAN's change of stress on a fine one corrects for that, except in a magnetic or correlated insulator, or where a strain nearly closes r²SCAN's gap. The moduli are Hill's means at 0 K. The DFT code relaxes the crystal and each strained cell's atoms, and gives the stresses. Our own scripts combine them and fit the constants.", "caveats": ["Those differ slightly, which adds to the error of any difference between the runs, and can by itself fail a check."]}, "structure": {"cell": {"a": 3.325, "c": 14.61}, "sites": [["Zr", "4f", "1/3", "2/3", 0.5852], ["Sn", "2c", "1/3", "2/3", 0.25], ["C", "2a", 0, 0, 0]], "relaxed_in": "HSEsol", "starting_structure": "a calculated one from the Materials Project"}, "values": {"bulk_modulus_in_GPa": 146, "shear_modulus_in_GPa": 94, "Young's_modulus_in_GPa": 232}, "notes_on_the_results": {"notes": ["The DFT code strained the relaxed crystal in HSEsol. Its stresses are corrected for a coarse k-mesh by runs of r²SCAN. r²SCAN has next to no gap there, so a second coarse mesh checks that correction.", "Elastic constants in GPa (atoms relaxed under strains of about 2%, x along a and y in the plane of a and b): C₁₁ = 260, C₁₂ = 71.1, C₁₃ = 99.6, C₃₃ = 256, C₄₄ = 105.", "A polycrystal, by Hill's mean: bulk modulus 146 GPa, shear modulus 93.9 GPa, Young's modulus 232 GPa, Poisson's ratio 0.24.", "With 243 k-points on the coarse mesh in place of 128, the bulk and shear moduli are 146 and 95.7 GPa, and single strains' stiffnesses move by up to 4%.", "Held at HSEsol's lattice and not its own, and with its atoms relaxed, r²SCAN gives a bulk modulus of 158 GPa and a shear modulus of 94.0 GPa."], "on_the_method": {"caveats": ["With 243 k-points on the coarse mesh in place of 128, the bulk and shear moduli are 146 and 95.7 GPa, and single strains' stiffnesses move by up to 4%."]}}, "run_times": {"this_calculation": ["r²SCAN relaxation in a fixed cell for the elastic constants, 5 runs (8 atoms, 2,000 k-points): from 28 s (4 steps) to 2.0 min (5 steps) on 16 vCPUs (Intel Xeon), summing to 5.2 min.", "HSEsol relaxation in a fixed cell for the elastic constants, 4 runs (8 atoms, 128 k-points, 3 steps): 68 s to 3.5 min each on 16 vCPUs, summing to 10 min.", "r²SCAN single point for the elastic constants, 8 runs (8 atoms): from 6 s to 14 s (both of those: 243 k-points) on 4 vCPUs (Intel Xeon), summing to 79 s.", "r²SCAN single point for the elastic constants, 2 runs (8 atoms, 2,000 k-points): 20 to 23 s each on 4 vCPUs (Intel Xeon).", "r²SCAN single point for the elastic constants, 2 runs (8 atoms, 2,000 k-points): 11 to 23 s each on 16 vCPUs.", "HSEsol single point for the elastic constants, 4 runs (8 atoms, 243 k-points): 63 s to 4.1 min each on 16 vCPUs (Intel Xeon), summing to 9.0 min.", "Together these used 6.8 vCPU-hours."]}}